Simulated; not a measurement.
{"formula": "SnV3O8", "space_group": "P1", "property": "surface energy and band edges", "of": {"face": "(0 1 0)", "terminations": ["O, with O at 0.09 Å and V at 0.84 Å beneath it as cut", "O, with O at 0.09 Å, V at 0.77 Å, V at 0.92 Å, O at 1.57 Å, O at 1.67 Å and 2 O at 2.48 Å beneath it as cut"]}, "method": {"name": "r²SCAN+U (U = 1 eV on V) on a slab", "program": "dft"}, "notes": ["The cut breaks 12.0 V–O (1.90 to 2.01 Å) and 4.0 Sn–O (2.08 Å) bonds per nm², for the two new faces together.", "The slab's two sides differ, so its energy and stress are their means, and any pair of numbers is in the order of the terminations.", "With a U, the d or f electrons at a face may have several states, and no other was sought.", "The slab is bare and stoichiometric. A learned potential (PET-OMat) chose its cut.", "The values leave out spin–orbit coupling.", "The remaining notes are on the crystal's structure and ground state.", "r²SCAN+U can choose the wrong magnetic order, or give one to a crystal that really has none.", "A U can give moments to a compound with one d electron that really has none, as it does the metal SrVO₃, and VO₂, whose ions really pair.", "With a U, an order of the d orbitals can distort a crystal far more than it really does."], "caution": "Some of these results are doubtful; see the notes after them.", "values": {"mean_surface_energy_J_per_m2": null, "ionisation_energy_eV": null, "electron_affinity_eV": null}, "structure": {"cell": {"a": 4.534, "b": 4.988, "c": 5.494, "alpha": 89.26, "beta": 89.34, "gamma": 89.15}, "sites": [["Sn", "1a", 0, 0, 0], ["V", "1a", 0.021, 0.5216, 0.346], ["V", "1a", 0.5043, 0.0197, 0.5032], ["V", "1a", 0.5152, 0.4917, 0.8309], ["O", "1a", 0.2299, 0.6506, 0.0481], ["O", "1a", 0.2344, 0.1705, 0.297], ["O", "1a", 0.2639, 0.6719, 0.5398], ["O", "1a", 0.2798, 0.1882, 0.7733], ["O", "1a", 0.7086, 0.8364, 0.7685], ["O", "1a", 0.7274, 0.3363, 0.5408], ["O", "1a", 0.7616, 0.3553, 0.0416], ["O", "1a", 0.7722, 0.8322, 0.2907]], "relaxed_in": "r²SCAN+U (U = 1 eV on V)", "starting_structure": "a calculated one from the Alexandria database", "slab": {"atoms": 60, "thickness_A": 24.9, "surface_cell": {"a": 4.53, "b": 5.49, "gamma": 89.3}}}, "ground_state": {"method": "r²SCAN+U", "program": "dft", "energy_above_hull_meV_per_atom": 32, "magnetic_order": "ferromagnetic"}, "notes_on_the_results": {"notes": ["As cut, the slab has an electric field inside, from a polar cut or from charge that passes between its sides, and it wasn't relaxed. Another termination of this face needn't have one. Such a field tilts a slab's levels, and makes its energy depend on its thickness. So its figures are unreliable, and none is given as a value.", "The remaining notes are on the crystal's structure and ground state.", "The crystal's relaxation began in space group P2 with 12 atoms in the primitive cell, and didn't keep that symmetry."], "on_the_method": {"known_error": "None applies, since it gives no value."}}, "run_times": {"this_property": ["The learned potential PET-OMat, first guess at the structure, which DFT may not use (12 atoms): 9 s on 4 vCPUs (Intel Xeon).", "The learned potential PET-OMat, screening and relaxations of candidate slabs, 5 runs (at most 96 atoms): from 1.8 min (1 face) to 6.5 min (14 faces) on 16 vCPUs, summing to 16 min.", "r²SCAN+U single point, 35 runs (spin-polarised): from 19 s (12 atoms, 240 k-points) to 36 min (144 atoms, 12 k-points, cell with vacuum) on 16 vCPUs (AMD EPYC), summing to 2.8 h.", "r²SCAN+U single point, 6 runs (spin-polarised, cell with vacuum): from 5.3 min (60 atoms, 120 k-points) to 67 min (120 atoms, 60 k-points) on 32 vCPUs, summing to 2.5 h.", "r²SCAN+U relaxation in a fixed cell, 14 runs (spin-polarised): from 40 s (12 atoms, 240 k-points, 7 steps) to 19 min (60 atoms, 40 k-points, cell with vacuum, 17 steps) on 16 vCPUs (AMD EPYC), summing to 95 min.", "r²SCAN+U single point with band energies, 3 runs (spin-polarised): from 16 s (12 atoms, 160 k-points, bands at 1 k-point) to 9.2 min (60 atoms, 96 k-points, bands at 29 k-points, cell with vacuum) on 16 vCPUs (AMD EPYC), summing to 18 min.", "r²SCAN+U single point with band energies (12 atoms, 54 k-points, bands at 1 k-point, spin-polarised): 12 s on 4 vCPUs (AMD EPYC).", "HSE06 single point with band energies (12 atoms, 54 k-points, bands at 6 k-points, spin-polarised): 59 s on 16 vCPUs (AMD EPYC).", "HSE06 single point, 2 runs (spin-polarised, cell with vacuum): 78 min (48 atoms, 9 k-points) and 85 min (36 atoms, 15 k-points) on 16 vCPUs (AMD EPYC).", "Together these used 204 vCPU-hours.", "These runs were for 9 cuts of its faces together."]}}